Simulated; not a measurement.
{"subject": "MgZnO₂ with Mo on 12.5% of the Zn sites (2.6×10²¹ cm⁻³)", "series": ["Dopants on 12.5% of the Zn sites of MgZnO₂ (2.6×10²¹ cm⁻³)", "Mo on Zn in MgZnO₂"], "host": {"name": "MgZnO₂", "space_group": "Pmc2_1", "conventional_vectors_ang": {"a": [-3.265, 0.0, 0.0], "b": [0.0, 5.614, 0.0], "c": [0.0, 0.0, -5.153]}, "about": "Its lattice was relaxed beforehand in our DFT code, with r²SCAN. It's an ordered model of an alloy whose real crystals are usually disordered.", "conduction_edge_at": "Γ", "valence_edge_at": "Γ"}, "cell": {"about": "One neutral dopant in a periodic cell with the undoped lattice, so the dopants form an ordered array, all of them substitutional, with no pairs, clusters or compensating defects. It doesn't show whether so much can be dissolved, or how much of it would be active in a real sample. In particular, one neutral dopant can't form a negative DX centre by taking another's electron.", "formula": "Mg8Zn7O16Mo", "nearest_dopants_apart_ang": 7.6, "vectors_ang": [[0.0, -5.614, 5.153], [0.0, 5.614, 5.153], [-6.529, 0.0, -5.153]]}, "structure": {"method": "r²SCAN in VASP 6.6.1 (our patched build), on a k-mesh of 4×4×4, shifted off Γ, with our own optimiser. PBEsol first relaxed 7 starts with no symmetry in a cell of 64 atoms: the dopant on its site, with its neighbours moved out or in, with a bond broken in either of two ways, and shaken. r²SCAN then relaxed the lowest few there, each with the symmetry that it nearly had, and the best once more with no symmetry and a bond stretched. That search was repeated in a cell of 32 atoms, where free electrons cost more, and its best form, if new, was tried too. The lowest, and up to five others that might be lower at this concentration, were then relaxed in this cell. A form with less symmetry is taken only if it's lower by about 0.03 eV. In r²SCAN, a dopant whose valence differs from the replaced atom's began with a moment, and unless one is given lost it, or was lower without it. A hybrid's own relaxation, which wasn't run, might trap a carrier that this leaves free. This form came from a start that we added for this case, in this cell. ", "known_error": "The search can miss a lower form for a dopant with two or more spare electrons. ", "site": "Zn site, beside 4 O", "point_group": "m", "keeps_the_site's_symmetry": true, "dopant's_move_ang": 0.31, "bonds_ang": ["O 1.896", "O 1.975", "O 1.975", "O 2.063", "O 2.197"], "moment_bohr_magnetons": 2.0, "the_replaced_atom's_bonds_ang": ["O 1.972", "O 1.983", "O 1.983", "O 1.991"], "atoms_near_the_dopant_ang": ["Mo 0.000 0.000 0.000", "O 0.000 1.895 0.024", "O -1.848 -0.688 0.124", "O 1.848 -0.688 0.124", "O 0.000 0.037 2.062", "O 0.000 0.185 -2.189", "O 0.000 -2.372 0.724", "Mg 1.685 -0.936 2.147", "Mg -1.685 -0.936 2.147", "Mg 1.618 -2.658 -0.308", "Mg -1.618 -2.658 -0.308", "Mg -1.618 -0.768 -2.790", "Mg 1.618 -0.768 -2.790", "Mg -1.660 2.930 -0.215", "Mg 1.660 2.930 -0.215", "Zn 0.000 1.755 2.977", "Zn 0.000 2.121 -2.741", "Zn -3.528 0.232 -0.375", "Zn 3.527 0.232 -0.375"], "other_forms": [{"energy_over_it_eV": 0.06, "site": "Zn site, beside 4 O", "point_group": "1", "keeps_the_site's_symmetry": false, "dopant's_move_ang": 0.35, "bonds_ang": ["O 2.014", "O 2.069", "O 2.106", "O 2.278"], "moment_bohr_magnetons": 3.89}, {"energy_over_it_eV": 0.14, "site": "Zn site, beside 4 O", "point_group": "m", "keeps_the_site's_symmetry": true, "dopant's_move_ang": 0.3, "bonds_ang": ["O 2.019", "O 2.061", "O 2.214", "O 2.214"], "moment_bohr_magnetons": 3.9}, {"energy_over_it_eV": 0.12, "site": "Zn site, beside 4 O", "point_group": "1", "keeps_the_site's_symmetry": false, "dopant's_move_ang": 0.28, "bonds_ang": ["O 2.065", "O 2.086", "O 2.092", "O 2.248"], "moment_bohr_magnetons": 3.81}], "notes": ["Here the host is distorted throughout the cell, which changes its bands too.", "Another site or form lies close, and the other methods might prefer it."]}, "lattice_strain": {"method": "r²SCAN in VASP 6.6.1 (our patched build): the doped cell's stress, less the undoped cell's and corrected for the plane waves' cutoff and the forces left on its atoms, over the host's stiffness. This is the strain that would free the cell, to first order, averaged over the dopant's orientations. It includes the free carriers' own effect. The bands below are at the undoped lattice, and the gap's further change is the undoped host's under this strain, in r²SCAN.", "known_error": "Against measured lattices, for 17 dopants in Si, Ge, diamond, GaAs, GaSb and two oxides, the median error in the strain over the dopants' density was 0.25 Å³, or 9%, with every sign right, which passed our check. In those oxides, Nb's in SrTiO₃ was 1% too large, and Sn's in In₂O₃ 37% too small. It has no layered host.", "mean_linear_strain_percent": 0.624, "by_axis_percent": {"along a": 0.382, "along b": 0.027, "along c": 1.464}, "linear_strain_over_the_dopants'_density_ang3": 2.36, "gap's_further_change_eV": -0.071}, "bands": {"method": "Each method is a self-consistent run in VASP 6.6.1 (our patched build) on the structure above, with a Gaussian smearing of 0.08 eV and no spin–orbit coupling. Our own script unfolds its orbitals by projecting them on the host's Bloch states. A doped cell's band edge is where most of the weight of the host's edge state has gone, so the dopant's own states may lie in the gap beyond it. Where the dopant splits degenerate states, an edge or valley is the mean of those that fold onto one k-point of the cell. Changes are from the same cell with no dopant, and an edge's own shift is against the mean potential at the cores of the host's atoms beyond the dopant's neighbours. A share on an atom is that of the weight within all the atoms' spheres. Carriers count as free where over half of their orbital (or 35%, if that gives a whole number of them) lies on the host's few states nearest the edge, or nearly all on its nearest dozen, and the edge itself holds some. Two filled orbitals that share one such state evenly count as one. The plane waves reach 430 eV, with the PAW files Mg_GW, Mo_sv, O_GW and Zn_GW. Levels are from the doped cell's valence edge, and their ranges are over the k-points that were run. The dopant's own are the states with over a quarter of their weight on it, within the energies that were looked at. For these levels, an edge that isn't well defined is taken as the undoped cell's, aligned by the potential at the cores, or, in a cell with no free carriers or partly filled band, as its lowest empty level, if that is higher.", "known_error": "Which of a dopant's carriers are bound, and its own levels, weren't checked against measurements, and one dopant in a cell can't be a mixture of charge states. Mo on 6.25% of In₂O₃'s In sites has no free electrons here in HSE06, though measured Mo-doped films have 2 to 5×10²⁰ cm⁻³. In our tests on F in ZnO and Al in Si, a cutoff of 620 eV with finer grids moved the meta-GGAs' change of gap, Fermi level and mass by at most 1%. For Al in 54 atoms of Si, a finer k-mesh moved HSE06's by 3%, 1% and under 1%. The array's shape matters. For 147 dopants in two shapes of cell, scaled to one concentration, r²SCAN's change of gap differed by a median of 0.012 eV (28% of it), and for one in ten by over 0.04 eV, or more than its own size. ", "HSE06, a screened hybrid": {"k_mesh": "3×3×3, through Γ", "spin": "It was started with a moment, and the array's moments are all parallel. An edge's level is the two spins' mean.", "outcome": "It gives no free carriers.", "moment_bohr_magnetons": {"cell": 2.0, "in_the_dopant's_sphere": 1.66, "in_its_neighbours'": 0.09}, "undoped_gap_eV": 3.845, "conduction_edge": {"note": "It isn't well defined, since the dopant spreads its weight over levels that lie well apart.", "split_in_the_minority_spin_between": [{"shift_eV": -2.077, "weight_percent": 30}, {"shift_eV": 1.197, "weight_percent": 44}, {"shift_eV": 1.967, "weight_percent": 10}]}, "valence_edge": {"note": "It isn't well defined, since the dopant spreads its weight over levels that lie well apart.", "split_in_the_majority_spin_between": [{"shift_eV": -0.536, "weight_percent": 16}, {"shift_eV": -0.063, "weight_percent": 38}]}, "gap_between_the_cell's_filled_and_empty_bands_at_the_k_points_run_eV": 2.387, "impurity_bands_in_the_gap": [{"spin": "majority", "mean_eV": 1.95, "range_eV": [1.69, 2.02], "filled_percent": 100, "on_the_dopant_percent": 68, "on_its_neighbours_percent": 16, "can_hold_electrons": 2}, {"spin": "minority", "mean_eV": 2.28, "range_eV": [1.77, 2.43], "filled_percent": 100, "on_the_dopant_percent": 3, "on_its_neighbours_percent": 2, "can_hold_electrons": 1}, {"spin": "majority", "mean_eV": 2.35, "range_eV": [2.07, 2.47], "filled_percent": 100, "on_the_dopant_percent": 19, "on_its_neighbours_percent": 5, "can_hold_electrons": 1}], "dopant's_own_levels": [{"shell": "d", "lies": "in the gap", "spin": "majority", "mean_eV": 1.98, "range_eV": [1.81, 2.34], "filled_percent": 100, "on_the_dopant_percent": 68}, {"shell": "d", "lies": "in the conduction band", "spin": "majority", "mean_eV": 4.99, "range_eV": [4.86, 5.07], "filled_percent": 0, "on_the_dopant_percent": 71}, {"shell": "d", "lies": "in the conduction band", "spin": "minority", "mean_eV": 5.75, "range_eV": [5.04, 6.78], "filled_percent": 0, "on_the_dopant_percent": 63}, {"shell": "d", "lies": "in the conduction band", "spin": "majority", "mean_eV": 6.41, "range_eV": [5.42, 7.25], "filled_percent": 0, "on_the_dopant_percent": 38}, {"shell": "d", "lies": "in the conduction band", "spin": "minority", "mean_eV": 7.56, "range_eV": [7.11, 8.38], "filled_percent": 0, "on_the_dopant_percent": 44}], "energies_looked_at_eV": [-1.2, 8.4]}, "r²SCAN, a meta-GGA": {"k_mesh": "6×6×6, shifted off Γ", "spin": "It was started with a moment, and the array's moments are all parallel. An edge's level is the two spins' mean.", "outcome": "It gives no free carriers.", "moment_bohr_magnetons": {"cell": 2.0, "in_the_dopant's_sphere": 1.63, "in_its_neighbours'": 0.11}, "undoped_gap_eV": 2.657, "conduction_edge": {"note": "It isn't well defined, since the dopant spreads its weight over levels that lie well apart.", "split_in_the_minority_spin_between": [{"shift_eV": -1.445, "weight_percent": 33}, {"shift_eV": 1.206, "weight_percent": 40}, {"shift_eV": 1.89, "weight_percent": 11}]}, "valence_edge": {"note": "It isn't well defined, since the dopant spreads its weight over levels that lie well apart.", "split_in_the_majority_spin_between": [{"shift_eV": -0.535, "weight_percent": 14}, {"shift_eV": -0.072, "weight_percent": 38}]}, "gap_between_the_cell's_filled_and_empty_bands_at_the_k_points_run_eV": 1.432, "impurity_bands_in_the_gap": [{"spin": "majority", "mean_eV": 1.65, "range_eV": [1.17, 1.83], "filled_percent": 100, "on_the_dopant_percent": 18, "on_its_neighbours_percent": 5, "can_hold_electrons": 1}, {"spin": "minority", "mean_eV": 1.73, "range_eV": [1.21, 1.92], "filled_percent": 100, "on_the_dopant_percent": 3, "on_its_neighbours_percent": 2, "can_hold_electrons": 1}, {"spin": "majority", "mean_eV": 2.06, "range_eV": [2.01, 2.13], "filled_percent": 100, "on_the_dopant_percent": 69, "on_its_neighbours_percent": 15, "can_hold_electrons": 2}], "dopant's_own_levels": [{"shell": "d", "lies": "in the gap", "spin": "majority", "mean_eV": 2.04, "range_eV": [1.65, 2.13], "filled_percent": 100, "on_the_dopant_percent": 68}, {"shell": "d", "lies": "in the conduction band", "spin": "majority", "mean_eV": 3.64, "range_eV": [3.56, 3.71], "filled_percent": 0, "on_the_dopant_percent": 71}, {"shell": "d", "lies": "in the conduction band", "spin": "minority", "mean_eV": 5.03, "range_eV": [3.9, 7.86], "filled_percent": 0, "on_the_dopant_percent": 57}, {"shell": "d", "lies": "in the conduction band", "spin": "majority", "mean_eV": 5.58, "range_eV": [4.36, 7.6], "filled_percent": 0, "on_the_dopant_percent": 39}], "energies_looked_at_eV": [-1.2, 7.1]}, "TASK, a meta-GGA made for band gaps": {"k_mesh": "6×6×6, shifted off Γ", "spin": "It was started with a moment, and the array's moments are all parallel. An edge's level is the two spins' mean.", "outcome": "It gives no free carriers.", "moment_bohr_magnetons": {"cell": 2.0, "in_the_dopant's_sphere": 1.75, "in_its_neighbours'": 0.02}, "undoped_gap_eV": 3.776, "conduction_edge": {"note": "It isn't well defined, since the dopant spreads its weight over levels that lie well apart.", "split_in_the_minority_spin_between": [{"shift_eV": -2.319, "weight_percent": 24}, {"shift_eV": 0.933, "weight_percent": 25}, {"shift_eV": 1.553, "weight_percent": 32}]}, "valence_edge": {"note": "It isn't well defined, since the dopant spreads its weight over levels that lie well apart.", "split_in_the_majority_spin_between": [{"shift_eV": -0.548, "weight_percent": 13}, {"shift_eV": -0.07, "weight_percent": 39}]}, "gap_between_the_cell's_filled_and_empty_bands_at_the_k_points_run_eV": 1.526, "impurity_bands_in_the_gap": [{"spin": "majority", "mean_eV": 1.78, "range_eV": [1.4, 1.94], "filled_percent": 100, "on_the_dopant_percent": 20, "on_its_neighbours_percent": 6, "can_hold_electrons": 1}, {"spin": "minority", "mean_eV": 1.87, "range_eV": [1.46, 2.04], "filled_percent": 100, "on_the_dopant_percent": 3, "on_its_neighbours_percent": 2, "can_hold_electrons": 1}, {"spin": "majority", "mean_eV": 2.19, "range_eV": [2.14, 2.25], "filled_percent": 100, "on_the_dopant_percent": 69, "on_its_neighbours_percent": 15, "can_hold_electrons": 2}], "dopant's_own_levels": [{"shell": "d", "lies": "in the gap", "spin": "majority", "mean_eV": 2.17, "range_eV": [1.75, 2.25], "filled_percent": 100, "on_the_dopant_percent": 67}, {"shell": "d", "lies": "in the conduction band", "spin": "majority", "mean_eV": 3.82, "range_eV": [3.77, 3.86], "filled_percent": 0, "on_the_dopant_percent": 72}, {"shell": "d", "lies": "in the conduction band", "spin": "minority", "mean_eV": 5.68, "range_eV": [4.73, 8.46], "filled_percent": 0, "on_the_dopant_percent": 64}, {"shell": "d", "lies": "in the conduction band", "spin": "majority", "mean_eV": 5.76, "range_eV": [4.87, 7.59], "filled_percent": 0, "on_the_dopant_percent": 45}], "energies_looked_at_eV": [-1.2, 7.3]}, "LAK, a meta-GGA made for gaps and bonding": {"k_mesh": "6×6×6, shifted off Γ", "spin": "It was started with a moment, and the array's moments are all parallel. An edge's level is the two spins' mean.", "outcome": "It gives no free carriers.", "moment_bohr_magnetons": {"cell": 2.0, "in_the_dopant's_sphere": 1.66, "in_its_neighbours'": 0.11}, "undoped_gap_eV": 2.852, "conduction_edge": {"note": "It isn't well defined, since the dopant spreads its weight over levels that lie well apart.", "split_in_the_minority_spin_between": [{"shift_eV": -1.56, "weight_percent": 31}, {"shift_eV": 1.187, "weight_percent": 41}, {"shift_eV": 1.848, "weight_percent": 11}]}, "valence_edge": {"note": "It isn't well defined, since the dopant spreads its weight over levels that lie well apart.", "split_in_the_majority_spin_between": [{"shift_eV": -0.525, "weight_percent": 13}, {"shift_eV": -0.065, "weight_percent": 38}]}, "gap_between_the_cell's_filled_and_empty_bands_at_the_k_points_run_eV": 1.547, "impurity_bands_in_the_gap": [{"spin": "minority", "mean_eV": 1.79, "range_eV": [1.29, 1.97], "filled_percent": 100, "on_the_dopant_percent": 3, "on_its_neighbours_percent": 2, "can_hold_electrons": 1}, {"spin": "majority", "mean_eV": 1.85, "range_eV": [1.25, 2.06], "filled_percent": 100, "on_the_dopant_percent": 53, "on_its_neighbours_percent": 12, "can_hold_electrons": 3}], "dopant's_own_levels": [{"shell": "d", "lies": "in the gap", "spin": "majority", "mean_eV": 1.88, "range_eV": [1.51, 2.06], "filled_percent": 100, "on_the_dopant_percent": 61}, {"shell": "d", "lies": "in the conduction band", "spin": "majority", "mean_eV": 3.68, "range_eV": [3.61, 3.74], "filled_percent": 0, "on_the_dopant_percent": 72}, {"shell": "d", "lies": "in the conduction band", "spin": "minority", "mean_eV": 5.2, "range_eV": [4.07, 8.06], "filled_percent": 0, "on_the_dopant_percent": 58}, {"shell": "d", "lies": "in the conduction band", "spin": "majority", "mean_eV": 5.64, "range_eV": [4.51, 7.46], "filled_percent": 0, "on_the_dopant_percent": 40}], "energies_looked_at_eV": [-1.2, 7.1]}, "agreement": "The methods agree on the number of free carriers."}, "run_times": ["PBEsol relaxation of a doped cell in VASP, 14 runs (32 to 64 atoms): 81 to 1,485 s each on 8 vCPUs (AMD EPYC, Intel Xeon).", "r²SCAN relaxation of a doped cell in VASP, 14 runs (32 to 64 atoms): 1,007 to 8,642 s each on 32 vCPUs (AMD EPYC, Intel Xeon).", "r²SCAN stress of the doped cell in VASP (32 atoms): 1,203 s on 32 vCPUs (Intel Xeon).", "r²SCAN stress of the undoped cell in VASP (32 atoms): 444 s on 32 vCPUs (AMD EPYC).", "r²SCAN bands of the doped cell in VASP (32 atoms): 859 s on 32 vCPUs (AMD EPYC).", "r²SCAN bands of the undoped cell in VASP (32 atoms): 404 s on 32 vCPUs (AMD EPYC).", "TASK bands of the doped cell in VASP (32 atoms): 882 s on 32 vCPUs (AMD EPYC).", "TASK bands of the undoped cell in VASP (32 atoms): 360 s on 32 vCPUs (AMD EPYC).", "LAK bands of the doped cell in VASP (32 atoms): 966 s on 32 vCPUs (AMD EPYC).", "LAK bands of the undoped cell in VASP (32 atoms): 574 s on 32 vCPUs (Intel Xeon).", "HSE06 bands of the doped cell in VASP (32 atoms): 7,658 s on 32 vCPUs (AMD EPYC).", "HSE06 bands of the undoped cell in VASP (32 atoms): 1,768 s on 32 vCPUs (Intel Xeon)."]}